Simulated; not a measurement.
{"formula": "Ca2RhH5", "space_group": "I4mm", "property": "relaxed structure and formation energy", "method": {"name": "r²SCAN", "program": "dft", "known_error": "On compounds other than oxides and halides in our tests, it missed measured formation enthalpies by 0.06 eV per atom and volumes by 1.6% on average. Its competing phases and elements may have used any of our builds. Put on one zero, their energies agreed within 0.13 meV per atom in nine of ten, but about one magnetic run in fifty ended in another state."}, "notes": ["A learned potential took the relaxation's first steps, and DFT finished it. No distortion of lower symmetry was looked for, except any that an order of spins or orbitals brings, so the crystal may be unstable against one.", "The hull is built from a list of measured and predicted phases of these elements, in the same method. Most of those were relaxed by a learned potential and then loosely by DFT, which in a few left the potential's cell as it was.", "In our tests the cohesive energies of 22 transition metals missed by 0.4 eV per atom on average, and a compound carries its elements' errors in proportion.", "The formation energy leaves out zero-point energy, which matters with so much hydrogen.", "A label such as H1 counts that element's sites, in the structure's order.", "The formation energy is relative to fcc Ca, fcc Rh and H₂ molecules.", "Our list of phases has no other structure of this formula, so none was compared."], "structure": {"cell": {"a": 5.036, "c": 7.345}, "sites": [["Ca", "4b", 0, 0.5, 0], ["Rh", "2a", 0, 0, 0.2426], ["H", "2a", 0, 0, 0.0021], ["H", "8c", 0.2332, 0.2332, 0.257]], "relaxed_in": "r²SCAN", "before_relaxation": {"source": "a calculated one, made by putting other elements into a structure from the Materials Project or the Crystallography Open Database and relaxing it with the learned potential PET-OMat", "space_group": "I4mm", "cell": {"a": 5.058, "c": 7.351}, "sites": [["Ca", "4b", 0, 0.5, 0], ["Rh", "2a", 0, 0, 0.2434], ["H", "2a", 0, 0, 0.0022], ["H", "8c", 0.2342, 0.2342, 0.2582]]}}, "values": {"formation_energy_eV_per_atom": -0.678, "energy_above_hull_meV_per_atom": 0, "cohesive_energy_eV_per_atom": 3.34, "band_gap_eV": 0.88, "gap_is_direct": true, "least_direct_gap_eV": 0.88, "density_g_per_cm3": 3.35, "volume_Å3_per_atom": 11.64, "magnetic_order": "none", "dimensions_of_bonding": 3, "is_polar": true, "nearest_neighbours_Å": {"Rh–H": 1.66, "Ca–H": 2.52}, "neighbours": {"Ca": "10 H (6 at 2.52 and 4 at 2.60 Å)", "Rh": "5 H (4 at 1.66 and 1 at 1.77 Å) [RhH₅ square pyramid]", "H1": "1 Rh at 1.77 Å and 4 Ca at 2.52 Å", "H2": "1 Rh at 1.66 Å and 4 Ca (2 at 2.52 and 2 at 2.60 Å)"}, "shortest_distances_of_other_pairs_Å": {"Ca–Rh": 3.08, "Ca–Ca": 3.56}, "lowest_mixture_of_other_formulas": [{"formula": "Ca4Rh3H12", "space_group": "Im-3m", "share_of_atoms": 0.594, "formation_energy_eV_per_atom": -0.673, "structure_is_from": "the Materials Project"}, {"formula": "Ca2RhH4", "space_group": "I4/mmm", "share_of_atoms": 0.219, "formation_energy_eV_per_atom": -0.651, "structure_is_from": "Alexandria"}, {"formula": "CaH2", "space_group": "Pnma", "share_of_atoms": 0.188, "formation_energy_eV_per_atom": -0.673, "structure_is_from": "the Materials Project"}], "energy_above_that_mixture_meV_per_atom": -10}, "measured": ["Measured on Ca2RhH5 (fluorite-type metal lattice, Fm-3m): density 3.4 g/cm³."], "notes_on_the_results": {"notes": ["Through its 10 H, Ca shares faces with 6 Ca and 2 Rh, edges with 2 Rh, and corners with 10 Ca. Through its 5 H, Rh shares faces with 4 Ca, and edges with 4 Ca.", "The relaxed crystal is itself among the listed phases, one built by analogy with a form of Sr₂RhH₅.", "No moments survive from a start with parallel spins.", "The band gap is direct, at the zone-boundary point k = (0.5, 0.5, 0). Here k is in the reciprocal axes of the conventional cell.", "At its size, the gap in r²SCAN is typically 20 to 40% too narrow, by our tests, and can be under half the real one."]}, "run_times": {"relaxation_and_ground_state": ["r²SCAN single point, 3 runs (8 atoms): from 6 s (5×5×5 k-mesh, spin-polarised) to 8 s (432 k-points) on 4 vCPUs, summing to 22 s.", "r²SCAN relaxation (8 atoms, 200 k-points, 6 steps): 8 s on 4 vCPUs (AMD EPYC).", "r²SCAN single point with band energies, 3 runs (8 atoms, 6×6×6 k-mesh): from 6 s (bands at 13 k-points) to 9 s (bands at 145 k-points) on 4 vCPUs, summing to 23 s.", "Together these used 3.5 vCPU-minutes."]}}